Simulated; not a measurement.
{"material": "amorphous SiO₂/largely crystalline HfO₂ with an oxide layer of 50% Po and 50% Th", "family": "dipole layers between amorphous silica and largely crystalline hafnia", "design": {"dopant": "Th", "codopant": "Po", "share": 50}, "added_cations_1e14_per_cm2": {"Po": 3.63, "Th": 3.63}, "method": "Learned potentials made this structure. NEP89 quenched the two films, and PET-MAD relaxed them, and then, with every mass set to 25 u, melted the middle of the stack at 5000 K, held it at 3200 K for 4.5 ps, cooled it to 1400 K in 9 ps and then to 100 K, and relaxed it. r²SCAN at 500 eV (PAW, Γ point, dipole correction) then relaxed it for up to 12 steps, towards 0.12 eV/Å. Atoms tagged 0 stayed where the potentials put them, and those tagged 2 moved as one body. The undoped stacks' and crystalline oxides' values were calculated beforehand in the DFT code, with the same PAW files. A threshold shift is the vacuum step of a blank, which is the same stack with a layer of HfO₂, less this stack's.", "check_against_measurements": "This method missed its check: for six elements, differences between mean shifts were 0.32 V off, where 0.25 was allowed and predicting no change gives 0.44. That supports a large change's direction, and not its size. The other quantities are unchecked. No measured shift was compared for Po. No measured shift was compared for Th.", "limits": "There is no silicon channel, gate metal or fixed charge, and the layer was put at the interface by hand. The potentials have no explicit long-range electrostatics. PET-MAD's energies favour large dipoles more than r²SCAN's do, so it probably exaggerates differences between layers. The slab's free faces can set its gap. The melt's height is fixed by an assumed volume for each oxide, which the added thickness mostly repeats.", "note": "This is one small glass. Its step scatters from glass to glass by 0.6 to 1.2 V, depending on the layer, so only the mean of many is a prediction. A state's shares are as the DFT code divides it among the atoms, and another division would give other shares.", "zero_of_the_shifts": "The blank only adds HfO₂ to HfO₂, which should shift nothing, yet its vacuum step lies 0.26 ± 0.05 V from that of the stack with no layer, for an unknown cause. So the zero of these shifts is unsure by about that much, and those from the blank were mostly more negative than the measured ones.", "threshold_shift_of_all_cells_V": {"mean": -0.834, "standard_error": 0.07, "cells": 127, "mean_from_the_stack_with_no_layer": -0.569}, "r2SCAN": {"vacuum_step_hafnia_less_silica_eV": -0.601, "slab_gap_eV": 3.619, "highest_filled_state_shares": {"O": 0.94, "Si": 0.0, "Hf": 0.03, "Th": 0.01, "Po": 0.02}, "lowest_empty_state_shares": {"O": 0.47, "Si": 0.01, "Hf": 0.02, "Th": 0.03, "Po": 0.47}, "threshold_shift_V": -0.195, "largest_force_left_eV_per_angstrom": 0.121, "dopants": {"Po": {"effective_coordination_number": 3.37, "oxygen_bond_angstrom": 2.048, "share_of_its_oxygens_on_Si": 0.0, "share_of_its_oxygens_on_Hf": 0.31}, "Th": {"effective_coordination_number": 7.02, "oxygen_bond_angstrom": 2.418, "share_of_its_oxygens_on_Si": 0.17, "share_of_its_oxygens_on_Hf": 0.61}}, "Si_O_Si_bridges": 46, "oxygens_on_one_Si": 4, "O_O_bonds": 0}, "structure_from_the_learned_potentials": {"cell_angstrom": [10.5, 10.5, 30.0], "elements": "O Si O O Si O O O Si O O O Si Si O O Si O O Si Si Si O O O O O O O Si Si O O Si O Si Si O Si O O O O O O O Si O O Si O Si O Si O Si O O O Si O O O Si O O Si Si O O O O O O Hf O O Hf O Hf O Hf O O Hf O O O O O O Hf O O Hf Hf O O Hf O Hf O O O O O O Hf Hf Hf O Hf O Hf Hf O Hf O O O O Hf O O O Hf Hf O O Hf O O O Hf O O Hf O O O Hf O O O O Th Th O Th O O O O O Th Po O O O O O O Po Po Po O O O", "tags": "111010011110011110000000011011011100110100001000111110100110100100001011222122221211212122112121111122112111112221121122112212211222121112221221111111111111111111111111", "positions_angstrom": [[0.308, 8.552, 13.086], [10.175, 9.766, 13.965], [5.922, 6.117, 9.343], [5.727, 4.44, 7.549], [2.866, 8.081, 11.221], [9.86, 3.636, 6.149], [4.069, 10.345, 7.888], [7.293, 7.687, 10.448], [0.648, 1.662, 12.174], [6.814, 3.85, 9.913], [5.082, 6.19, 14.365], [3.89, 1.062, 5.545], [5.192, 7.603, 6.333], [6.104, 0.99, 11.159], [0.889, 5.032, 10.365], [3.23, 5.71, 9.312], [1.67, 6.157, 9.48], [2.062, 2.992, 5.898], [9.553, 6.292, 6.307], [6.739, 4.906, 8.707], [4.602, 10.347, 6.343], [10.162, 10.208, 6.775], [0.714, 2.523, 8.086], [4.682, 3.587, 5.461], [3.867, 2.398, 7.804], [0.151, 5.896, 12.693], [2.201, 1.377, 12.532], [0.279, 1.008, 5.978], [8.895, 2.301, 9.356], [8.393, 8.547, 9.589], [3.622, 2.554, 6.184], [1.684, 7.652, 10.169], [4.74, 1.257, 12.035], [7.437, 8.707, 11.724], [6.201, 0.14, 6.51], [4.479, 6.776, 9.177], [1.06, 7.106, 13.338], [0.426, 1.374, 10.59], [4.22, 1.172, 8.83], [3.109, 1.158, 10.002], [7.399, 4.626, 5.573], [4.439, 8.884, 5.635], [8.222, 4.952, 8.02], [5.248, 6.187, 5.539], [5.664, 1.19, 9.593], [1.017, 6.368, 8.015], [5.783, 4.693, 5.956], [9.318, 7.638, 8.643], [1.366, 6.939, 14.891], [0.02, 4.633, 11.696], [3.013, 9.622, 11.638], [3.278, 0.705, 11.552], [10.225, 0.695, 13.113], [8.778, 4.847, 6.474], [6.467, 10.002, 11.597], [7.301, 9.563, 7.013], [8.658, 9.953, 6.234], [0.476, 3.253, 12.438], [2.507, 7.194, 12.53], [10.303, 7.266, 7.399], [7.342, 2.007, 11.519], [10.142, 0.188, 8.329], [4.367, 7.405, 7.704], [8.09, 3.082, 10.517], [7.586, 9.566, 8.616], [0.325, 8.695, 6.745], [10.347, 1.604, 9.097], [0.586, 2.57, 6.47], [9.013, 4.216, 11.213], [6.732, 8.081, 6.61], [8.885, 9.28, 11.004], [4.276, 7.752, 10.464], [8.809, 9.67, 22.524], [5.31, 6.947, 22.724], [1.811, 8.421, 24.109], [7.081, 7.98, 13.087], [3.552, 2.025, 24.533], [0.056, 0.584, 23.003], [5.303, 4.417, 22.527], [0.057, 5.833, 23.01], [3.678, 6.894, 17.073], [5.312, 8.42, 24.114], [1.732, 5.808, 18.944], [1.775, 0.602, 19.096], [7.058, 0.583, 23.01], [8.506, 7.973, 19.534], [7.056, 2.022, 24.538], [7.044, 5.233, 20.77], [0.06, 9.716, 24.476], [1.808, 6.946, 22.722], [5.626, 7.821, 19.28], [8.891, 4.404, 20.316], [1.806, 1.697, 22.717], [0.013, 0.458, 20.898], [8.804, 3.169, 24.114], [1.908, 9.571, 20.395], [8.574, 2.733, 19.226], [2.991, 0.199, 16.985], [9.239, 9.692, 16.647], [5.006, 5.259, 18.681], [1.804, 3.168, 24.111], [7.063, 9.716, 24.487], [3.56, 5.619, 20.854], [8.933, 5.659, 18.67], [3.559, 7.277, 24.533], [1.84, 3.13, 18.618], [3.629, 0.385, 20.856], [5.201, 4.247, 20.417], [0.067, 1.787, 19.09], [3.617, 6.908, 19.146], [0.056, 2.022, 24.534], [3.558, 5.833, 23.008], [8.809, 6.947, 22.722], [3.573, 1.636, 18.96], [1.822, 4.317, 20.358], [8.807, 1.7, 22.721], [0.029, 7.081, 19.119], [9.234, 0.121, 18.597], [3.562, 9.719, 24.485], [0.061, 7.274, 24.538], [8.44, 1.071, 16.309], [8.956, 9.676, 20.42], [5.315, 9.667, 22.528], [5.308, 1.696, 22.724], [3.566, 8.352, 20.646], [8.811, 8.42, 24.111], [7.057, 5.832, 23.012], [0.137, 3.192, 20.556], [8.716, 9.421, 14.621], [3.557, 0.583, 23.007], [7.047, 4.465, 24.488], [1.814, 9.668, 22.524], [2.055, 8.302, 18.715], [5.304, 3.171, 24.113], [7.09, 10.468, 20.766], [0.213, 8.444, 20.564], [5.233, 9.562, 20.38], [8.798, 4.419, 22.53], [7.061, 7.273, 24.539], [1.804, 4.418, 22.528], [7.194, 6.964, 18.333], [0.049, 4.465, 24.484], [3.553, 4.468, 24.485], [3.452, 3.076, 20.478], [7.57, 8.626, 17.084], [6.194, 8.266, 15.136], [4.733, 4.746, 16.367], [7.011, 3.403, 16.463], [2.18, 8.486, 16.353], [0.5, 9.94, 15.382], [2.57, 4.01, 15.93], [4.065, 9.158, 15.0], [5.982, 0.208, 15.965], [4.55, 2.361, 17.201], [6.918, 1.528, 17.974], [0.789, 4.145, 16.817], [9.834, 4.069, 15.204], [0.031, 2.303, 17.11], [5.733, 2.587, 19.557], [10.369, 8.102, 17.348], [4.923, 3.46, 14.351], [7.475, 4.513, 13.664], [8.266, 2.853, 14.956], [5.623, 4.77, 13.032], [4.144, 0.885, 15.51], [6.462, 6.413, 16.558], [10.493, 5.688, 20.853], [5.08, 0.164, 18.755]]}, "structure_after_r2SCAN": {"cell_angstrom": [10.5, 10.5, 30.0], "elements": "O Si O O Si O O O Si O O O Si Si O O Si O O Si Si Si O O O O O O O Si Si O O Si O Si Si O Si O O O O O O O Si O O Si O Si O Si O Si O O O Si O O O Si O O Si Si O O O O O O Hf O O Hf O Hf O Hf O O Hf O O O O O O Hf O O Hf Hf O O Hf O Hf O O O O O O Hf Hf Hf O Hf O Hf Hf O Hf O O O O Hf O O O Hf Hf O O Hf O O O Hf O O Hf O O O Hf O O O O Th Th O Th O O O O O Th Po O O O O O O Po Po Po O O O", "tags": "111010011110011110000000011011011100110100001000111110100110100100001011222122221211212122112121111122112111112221121122112212211222121112221221111111111111111111111111", "positions_angstrom": [[0.42, 8.593, 13.082], [10.418, 9.882, 13.932], [5.953, 6.158, 9.316], [5.727, 4.44, 7.549], [2.905, 8.12, 11.21], [9.86, 3.636, 6.149], [4.069, 10.345, 7.888], [7.377, 7.724, 10.526], [0.721, 1.733, 12.128], [6.839, 3.887, 9.931], [5.598, 6.73, 14.508], [3.89, 1.062, 5.545], [5.192, 7.603, 6.333], [6.149, 1.032, 11.157], [0.86, 5.092, 10.36], [3.232, 5.718, 9.318], [1.677, 6.192, 9.486], [2.062, 2.992, 5.898], [9.553, 6.292, 6.307], [6.739, 4.906, 8.707], [4.602, 10.347, 6.343], [10.162, 10.208, 6.775], [0.714, 2.523, 8.086], [4.682, 3.587, 5.461], [3.867, 2.398, 7.804], [0.302, 5.958, 12.739], [2.27, 1.474, 12.507], [0.279, 1.008, 5.978], [8.923, 2.344, 9.381], [8.421, 8.569, 9.582], [3.622, 2.554, 6.184], [1.714, 7.688, 10.161], [4.79, 1.257, 12.038], [7.613, 8.819, 11.74], [6.201, 0.14, 6.51], [4.479, 6.776, 9.177], [1.213, 7.173, 13.402], [0.497, 1.422, 10.554], [4.22, 1.172, 8.83], [3.131, 1.168, 10.006], [7.399, 4.626, 5.573], [4.439, 8.884, 5.635], [8.222, 4.952, 8.02], [5.248, 6.187, 5.539], [5.676, 1.201, 9.588], [1.017, 6.368, 8.015], [5.783, 4.693, 5.956], [9.318, 7.638, 8.643], [1.638, 7.144, 14.938], [0.054, 4.723, 11.735], [3.021, 9.66, 11.643], [3.326, 0.735, 11.559], [10.297, 0.748, 13.015], [8.778, 4.847, 6.474], [6.581, 10.061, 11.603], [7.301, 9.563, 7.013], [8.658, 9.953, 6.234], [0.499, 3.311, 12.421], [2.619, 7.224, 12.518], [10.303, 7.266, 7.399], [7.375, 2.057, 11.526], [10.142, 0.188, 8.329], [4.367, 7.405, 7.704], [8.122, 3.133, 10.542], [7.586, 9.566, 8.616], [0.325, 8.695, 6.745], [10.347, 1.604, 9.097], [0.586, 2.57, 6.47], [9.011, 4.29, 11.279], [6.732, 8.081, 6.61], [8.991, 9.368, 10.913], [4.302, 7.793, 10.43], [9.52, 10.276, 22.488], [6.021, 7.553, 22.687], [2.522, 9.028, 24.073], [7.468, 8.132, 13.15], [4.263, 2.632, 24.496], [0.768, 1.191, 22.966], [6.014, 5.024, 22.49], [0.768, 6.44, 22.974], [4.413, 7.531, 16.992], [6.023, 9.027, 24.077], [2.431, 6.369, 18.871], [2.519, 1.188, 19.087], [7.769, 1.189, 22.974], [9.226, 8.469, 19.605], [7.767, 2.629, 24.502], [7.742, 5.838, 20.636], [0.771, 10.323, 24.44], [2.519, 7.553, 22.685], [6.313, 8.331, 19.312], [9.608, 4.946, 20.268], [2.518, 2.304, 22.681], [0.706, 1.031, 20.853], [9.515, 3.776, 24.078], [2.614, 10.144, 20.348], [9.27, 3.266, 19.2], [3.426, 0.506, 16.788], [9.823, 10.166, 16.675], [5.546, 5.764, 18.634], [2.515, 3.775, 24.074], [7.774, 10.323, 24.45], [4.259, 6.234, 20.821], [9.701, 6.174, 18.64], [4.27, 7.883, 24.496], [2.593, 3.709, 18.635], [4.345, 0.969, 20.854], [5.881, 4.847, 20.383], [0.771, 2.32, 19.081], [4.294, 7.503, 19.074], [0.767, 2.628, 24.498], [4.269, 6.44, 22.972], [9.52, 7.554, 22.686], [4.271, 2.282, 19.055], [2.522, 4.921, 20.331], [9.518, 2.306, 22.684], [0.754, 7.646, 19.123], [9.906, 0.649, 18.578], [4.273, 10.325, 24.448], [0.772, 7.881, 24.501], [9.068, 1.558, 16.247], [9.659, 10.214, 20.404], [6.026, 10.274, 22.492], [6.019, 2.302, 22.688], [4.244, 8.932, 20.595], [9.522, 9.027, 24.074], [7.768, 6.439, 22.975], [0.848, 3.769, 20.51], [9.03, 9.64, 14.75], [4.268, 1.19, 22.971], [7.758, 5.071, 24.451], [2.525, 10.274, 22.487], [2.7, 8.858, 18.652], [6.015, 3.777, 24.076], [7.788, 11.04, 20.684], [0.931, 9.024, 20.559], [5.926, 10.106, 20.358], [9.509, 5.026, 22.493], [7.773, 7.879, 24.502], [2.515, 5.024, 22.491], [7.907, 7.445, 18.425], [0.761, 5.071, 24.447], [4.264, 5.074, 24.448], [4.155, 3.681, 20.568], [8.16, 9.178, 17.256], [6.719, 8.734, 15.33], [5.408, 5.178, 16.347], [7.618, 3.866, 16.536], [2.741, 8.872, 16.208], [0.913, 10.194, 15.193], [3.232, 4.474, 15.837], [4.628, 9.635, 14.88], [6.525, 0.642, 16.021], [5.102, 2.778, 17.159], [7.575, 1.987, 18.003], [1.483, 4.577, 16.757], [10.476, 4.402, 15.245], [0.874, 2.692, 17.096], [6.359, 3.174, 19.484], [11.001, 8.635, 17.352], [5.777, 4.048, 14.24], [8.233, 5.27, 13.971], [8.802, 3.375, 14.975], [6.473, 5.554, 13.128], [4.7, 1.306, 15.515], [7.169, 6.871, 16.668], [11.218, 6.259, 20.825], [5.704, 0.689, 18.739]]}, "run_times": ["melt and quench of 2 cells with the learned potential PET-MAD, 64 runs (168 atoms): 4,283 to 6,099 s each on 4 vCPUs (AMD EPYC).", "r²SCAN relaxation, 128 runs (168 atoms): 510 to 3,477 s each on 16 vCPUs (AMD EPYC, Intel Xeon).", "HSE06 single point, 4 runs (168 atoms): 760 to 1,526 s each on 16 vCPUs (AMD EPYC, Intel Xeon)."]}